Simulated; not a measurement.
{"formula": "K2Eu(CO3)2", "space_group": "R-3m", "property": "refractive index and optical absorption", "method": {"name": "r²SCAN by independent particles, moved to HSE06's gap, without excitons, local fields, phonons or spin–orbit coupling", "program": "dft", "known_error": "We have no test on magnets, and in our tests on 54 other crystals with direct gaps over 1.2 eV, it missed the refractive index measured below the gap by 3% on average."}, "notes": ["The onsets share the error of HSE06's gap. In our tests on three rock-salt chalcogenides of divalent europium, HSE06's gap was 1 to 1.5 eV narrower than the measured one, and we have no test on its other compounds.", "The remaining notes are on the crystal's structure and ground state.", "r²SCAN can make the volume of a compound of divalent Eu 5% too small.", "r²SCAN puts europium's filled 4f states too high, so the real gap may be much wider than r²SCAN's.", "r²SCAN can choose the wrong magnetic order, or give one to a crystal that really has none."], "caution": "Some of these results are doubtful; see the notes after them.", "values": {"refractive_index_at_long_wavelengths": 1.62, "electronic_permittivity": 2.64, "refractive_index_at_589_nm": 1.66, "refractive_index_at_589_nm_by_polarisation": {"across c": 1.71, "along c": 1.55}, "birefringence_at_long_wavelengths": 0.139, "birefringence_at_589_nm": 0.157, "abbe_number": null, "onset_of_direct_absorption_at_1_per_μm_eV": 2.92, "onset_above_band_gap_eV": 0.45, "onset_of_direct_absorption_at_10_per_μm_eV": 3.91, "direct_absorption_at_589_nm_per_μm": 0, "efficiency_of_an_ideal_solar_cell_0.5_μm_thick_by_direct_absorption_percent": 6.2}, "structure": {"cell": {"a": 5.457, "c": 18.963}, "sites": [["K", "6c", 0, 0, 0.204], ["Eu", "3a", 0, 0, 0], ["C", "6c", 0, 0, 0.4178], ["O", "18h", 0.1364, 0.8636, 0.582]], "relaxed_in": "r²SCAN", "starting_structure": "a calculated one, made by putting other elements into a structure from the Materials Project or the Crystallography Open Database and relaxing it with the learned potential PET-OMat"}, "ground_state": {"method": "r²SCAN", "program": "dft", "energy_above_hull_meV_per_atom": 10, "magnetic_order": "ferromagnetic", "kind_of_order_is_decided_in_this_method": false}, "notes_on_the_results": {"notes": ["Every transition is moved up by 2.12 eV, which makes the least direct gap 2.47 eV, as in HSE06. That is also its band gap.", "The transition across r²SCAN's least direct gap, at Γ, is forbidden or nearly so: its Kane energy 2|p|²/m is under 0.01 eV. No transition at that point up to 3.0 eV higher has a mean Kane energy of 1 eV.", "Direct absorption that is under 1 per μm, but can still matter in a thick piece, begins at the least direct gap of 2.47 eV.", "Some polarisation reaches 1 per μm at 2.73 eV, and at 3.03 eV all of them do, a spread of 0.30 eV. By axis, it is first reached at 2.73 eV across c and 3.03 eV along c.", "Up to 9 eV, the mean ε₂, smoothed by 0.1 eV, has peaks of 1.5 at 4.0 eV and 0.39 at 5.4 eV.", "The mean index rises by 0.0461 from 656 to 486 nm, for an Abbe number of 14.3, which doesn't count, since the crystal absorbs at or near those wavelengths.", "Sunlight (AM1.5G) offers 6.6 mA/cm² above the band gap of 2.47 eV, of which a film 500 nm thick on a mirror, with no reflection at its front, absorbs 3.2. With only the radiative loss of a perfect absorber with that gap, a film's efficiency would be 6.2%. That is as uncertain as the absorption near the edge.", "The shift exceeds the gap that it corrects, so the strength of the absorption near the edge is uncertain. Where that absorption is strong, the index is uncertain too, even at long wavelengths. In a magnet one shift for all transitions is crude, and those within an ion's own shell, which colour many such crystals, are missing. Local fields, which are strong in a molecule or a molecular ion, would lower the index most along its bonds, and can halve the birefringence, though they hardly changed a carbonate's. r²SCAN misplaces the f levels of Eu, so the transitions from or to them are unreliable.", "The remaining notes are on the crystal's structure and ground state.", "The magnetic order is undecided, since the lowest states are too close to rank with confidence.", "The gap depends on the order: in r²SCAN and on the same k-points, another state, with opposed spins and no net moment, has a gap that is 0.09 eV wider."]}, "run_times": {"this_property": ["HSE06 single point with band energies (11 atoms, 50 k-points, bands at 2 k-points, spin-polarised): 26 s on 16 vCPUs (Intel Xeon).", "r²SCAN single point with independent-particle optics (11 atoms, 242 k-points, 121-point k-mesh for the optics, 90 bands, k·p interpolation between the k-points, spin-polarised): 64 s on 4 vCPUs (Intel Xeon).", "r²SCAN single point with independent-particle optics (11 atoms, 242 k-points, 1 k-point for the optics, 26 empty bands, spin-polarised): 59 s on 4 vCPUs (Intel Xeon).", "Together these used 15 vCPU-minutes."]}}